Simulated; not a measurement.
{"formula": "RbAm(CO3)2", "space_group": "C2/c", "property": "magnetic ground state among collinear orders", "method": {"name": "r²SCAN", "program": "dft", "known_error": "On compounds of Ce, Yb and the actinides in our tests, it told rightly whether a magnet has a net moment or is an antiferromagnet in 29 of 41, and gave moments to 30 of 43 that have no magnetic order."}, "notes": ["The moments are spins alone, and a site's is that within a sphere whose radius is about 0.4 of its atom's shortest bond.", "The values with spin–orbit coupling rest on a further run, with no atom moved and the spins started along c. All the others leave it out.", "Nearly all the compounds of Am from which the hull is built are copies of like elements' compounds, so a missing competing phase is likelier than usual.", "A partly filled 5f shell has several states in r²SCAN, and a calculation can end in one that is up to 0.1 eV per atom above the lowest, with another gap and another ranking of the magnetic orders. In our tests against measurement, r²SCAN bound trivalent americium too weakly, by about 0.8 eV for each Am atom, and tetravalent by 0.4. So it can make americium divalent where it really isn't.", "The moments on americium are the spins alone, without the orbital moment. In trivalent americium, the usual kind, the orbital moment cancels the spin, so americium may really have no moment.", "r²SCAN puts the filled 5f levels of americium too high and the empty ones too low, so the real gap may be much wider than r²SCAN's, as it was by 1.5 to 2 eV in our tests of three dioxides.", "The ground state's two gaps alone don't show whether spin–orbit coupling has inverted the bands.", "With spin–orbit coupling a gap in r²SCAN is usually too narrow, unless the bands are inverted, so it needn't be nearer the real one than the gap without."], "caution": "Some of these results are doubtful; see the notes after them.", "values": {"magnetic_order": "ferromagnetic", "kind_of_order_is_decided_in_this_method": false, "net_moment_μB_per_formula_unit": 6.0, "magnetisation_T": 0.49, "site_moments_μB": {"Am": 5.52}, "with_spin_orbit": {"sizes_of_spin_moments_μB": {"Am": 5.35}, "net_spin_moment_μB_per_formula_unit": 5.85}, "without_it_on_the_same_k_points": {"sizes_of_spin_moments_μB": {"Am": 5.52}, "net_spin_moment_μB_per_formula_unit": 6.0}, "list_of_orders": [{"order": "parallel spins", "energy_meV_per_magnetic_atom": 0}, {"order": "spins opposed in half of the Am–Am pairs at 4.08 Å and none at 5.39 Å", "energy_meV_per_magnetic_atom": 0.1}, {"order": "spins opposed in half of the Am–Am pairs at 4.08 Å and half at 5.39 Å", "energy_meV_per_magnetic_atom": 0.1}, {"order": "spins opposed in all of the Am–Am pairs at 4.08 Å and all at 5.39 Å", "energy_meV_per_magnetic_atom": 0.1}]}, "structure": {"cell": {"a": 8.91, "b": 9.721, "c": 7.132, "beta": 111.84}, "sites": [["Rb", "4e", 0, 0.1243, 0.25], ["Am", "4e", 0, 0.6019, 0.25], ["C", "8f", 0.2327, 0.3849, 0.2593], ["O", "8f", 0.0901, 0.3881, 0.1123], ["O", "8f", 0.1725, 0.2157, 0.7215], ["O", "8f", 0.2332, 0.0141, 0.6169]], "relaxed_in": "r²SCAN", "starting_structure": "a guess, made by putting other elements into another crystal's structure, with its cell estimated from like compounds, by learned potentials and a fit to DFT's volumes"}, "ground_state": {"method": "r²SCAN", "program": "dft", "energy_above_hull_meV_per_atom": 0}, "notes_on_the_results": {"notes": ["By their coarse meshes of k-points, the list's energies can be several meV off.", "The lowest orders that were compared lie within 1 meV per magnetic atom of each other, so in this method the crystal would order only below about 10 K, if at all, unless other pairs of spins couple more strongly.", "The magnetic order is undecided, since the lowest states are too close to rank with confidence. One of them has opposed spins and no net moment, and the values are for another.", "This is the lowest state found from ten collinear starts. The list's distances and energies, per Am, are from rougher runs with fewer k-points, on the structure relaxed from parallel spins. The gap depends on the order: in r²SCAN and on the same k-points, another state, with opposed spins and no net moment, has a gap that is 0.07 eV wider. In the rougher runs, an opposed order at +0.2 meV per Am has a gap in r²SCAN that is 0.19 eV wider than parallel spins'. The list leaves out further states, from +0.1 up."]}}